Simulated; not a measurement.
{"formula": "Mn2SiO4", "space_group": "Pnma", "property": "sound speeds, the Debye temperature, and rough estimates of the thermal conductivity", "method": {"name": "Christoffel's equation for sound, starting from the crystal as relaxed in r²SCAN", "program": "dft", "run_in": "r²SCAN", "by_quantity": ["Debye temperature, longitudinal speed of sound, transverse speed of sound: r²SCAN, from the elastic constants"], "in_general": "The elastic constants, from strained cells in the ground state's own method, give the speeds and the Debye temperature. Cahill's model gives the conductivity of a glass, and Slack's formula a rough one for the crystal, with no scattering calculated and the anharmonicity guessed from Poisson's ratio. In our test on 51 measured crystals, with r²SCAN's elastic constants, Slack's was typically off by a factor of 2.6, either way. The ground state's own program gives the stresses. Our own scripts fit the elastic constants to them, and apply the published formulas."}, "values": {"longitudinal_sound_speed_of_a_polycrystal_in_km/s": 6.89, "shear_sound_speed_of_a_polycrystal_in_km/s": 3.49, "Debye_mean_of_the_sound_speeds_in_km/s": 3.88, "highest_sound_speed_in_any_direction_in_km/s": 7.82, "lowest_sound_speed_in_any_direction_in_km/s": 3.09, "acoustic_impedance_of_a_polycrystal_in_MRayl": 28.7, "Debye_temperature_from_the_elastic_constants_in_K": 512, "least_lattice_thermal_conductivity_at_300_K_by_Cahill's_model_in_W/(m_K)": 1.23, "lattice_thermal_conductivity_at_300_K_by_Slack's_formula_in_W/(m_K)": 2.5}, "structure": {"cell": {"a": 10.53, "b": 6.249, "c": 4.891}, "sites": [["Mn", "4a", 0, 0, 0], ["Mn", "4c", 0.2183, 0.25, 0.4847], ["Si", "4c", 0.4031, 0.25, 0.9266], ["O", "4c", 0.0474, 0.25, 0.7111], ["O", "4c", 0.4063, 0.25, 0.2579], ["O", "8d", 0.1644, 0.5406, 0.286]], "relaxed_in": "r²SCAN", "starting_structure": "a measured one from the Crystallography Open Database"}, "notes_on_the_results": {"notes": ["Sound, from the elastic constants by the DFT code's r²SCAN: in a polycrystal 6.89 km/s lengthwise and 3.49 in shear, from a bulk modulus of 130 GPa, a shear modulus of 50.7 GPa and a density of 4.17 g/cm³. Its acoustic impedance is 28.7 MRayl.", "The three waves' speeds in km/s are 6.26, 3.54 and 3.09 along a; 7.17, 3.46 and 3.09 along b; 7.82, 3.54 and 3.46 along c. Over all directions they range from 3.09 to 7.82.", "Debye temperature: 512 K, from a mean speed of 3.88 km/s, which is over the single crystal's directions and weights the slowest waves most.", "Cahill's model gives 1.23 W/(m K) at 300 K for the conductivity that its lattice would have as a glass, which is roughly the least that it could have.", "Slack's formula gives 2.5 W/(m K) at 300 K, for 28 atoms in the primitive cell and a Grüneisen parameter of 1.96, which is only guessed from Poisson's ratio, 0.33. No scattering of phonons was calculated."]}, "run_times": {"this_calculation": ["r²SCAN relaxation in a fixed cell for the elastic constants, 7 runs (28 atoms, 60 k-points, spin-polarised): from 66 s (3 steps) to 2.0 min (6 steps) on 16 vCPUs (AMD EPYC), summing to 10 min."]}}